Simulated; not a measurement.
{"formula": "BaNbSbO6", "space_group": "P-31c", "property": "point defect", "of": {"defect": "Ti on Nb's site"}, "method": {"name": "HSE06 supercell at one k-point, with the atoms held where r²SCAN left them after a search in PBEsol, and corrected for its size", "program": "VASP 6.6.1, with our DFT code for the band gap and the permittivities, and pydefect 0.10.1 for the correction", "known_error": "Only two deep acceptors' levels were checked, which were 0.06 and 0.13 eV deeper than measured; it binds localised holes less deeply than our study in r²SCAN, by up to 2 eV in the widest gaps."}, "notes": ["Charges from +1 to −1 were calculated, in a supercell of 72 atoms whose images lie 10.7 Å apart. There, at one mean-value k-point, away from Γ, VASP relaxed eleven defect structures with PBEsol, and then, with r²SCAN, the best at each charge that the defect held. A relaxation stops, often at its first step in the second functional, once it is predicted to gain under 4 meV more in the first or 8 meV in the second, and that gain is counted. One that runs out of steps may have up to 50 meV left. The size correction (after Kumagai and Oba) uses a static permittivity of 12.2 to 15.5 by axis.", "Where Ti has a partly filled d or f shell, its levels are less sure, since its structures and spins come from semilocal functionals, and a hybrid too can misplace such a shell.", "This Ti has no valence electron left to give once the defect's charge is −1, so at +1 the further holes are on the host's atoms. Only the nearest neighbours are listed, so longer bonds may be left out.", "The remaining notes are on the crystal's structure and ground state.", "In a wide-gap oxide of Ti, V, Nb, Ta, Mo or W, the gap in r²SCAN is typically 0 to 15% below the measured edge of absorption, by our tests."], "caution": "Some of these results are doubtful; see the notes after them.", "values": {"host_band_gap_eV": 4.21, "stable_charges": [1, 0, -1], "transition_levels": [{"charges": "+1/0", "above_valence_band_eV": 0.89, "below_conduction_band_eV": 3.32}, {"charges": "0/-1", "above_valence_band_eV": 1.26, "below_conduction_band_eV": 2.95}]}, "structure": {"cell": {"a": 5.368, "c": 11.401}, "sites": [["Ba", "2b", 0, 0, 0], ["Nb", "2c", "1/3", "2/3", 0.25], ["Sb", "2d", "2/3", "1/3", 0.25], ["O", "12i", 0.0012, 0.393, 0.6523]], "relaxed_in": "r²SCAN", "starting_structure": "a calculated one from the Alexandria database"}, "ground_state": {"method": "r²SCAN", "program": "our DFT code", "energy_above_hull_meV_per_atom": 47, "magnetic_order": "none"}, "notes_on_the_results": {"notes": ["VASP then ran HSE06 on three of the defect's structures and on the perfect cell, with the atoms held. Those are the states that were stable in r²SCAN or might become so, with any other spin that lay lowest in PBEsol but that neither of the two could hold, and the hybrid hasn't tested any other charge. The valence-band top is the perfect cell's highest level, moved by r²SCAN's step from its k-point to the true top, and the gap of 4.2 eV is HSE06's by our DFT code. These values leave out spin–orbit coupling, which hardly changes the ground state's gap.", "As the Fermi level rises through the gap, the defect's charge goes from +1 to 0, then −1. (+1/0) lies 0.89 eV above the valence-band top and 3.32 eV below the conduction-band bottom. (0/−1) lies 1.26 eV above the valence-band top and 2.95 eV below the conduction-band bottom.", "Counting from the valence-band top, the study from r²SCAN's energies, in the same gap, has (+1/0) unsettled at 0.25 eV; (0/−1) at 1.66 eV. That study's energy at a charge of 0 isn't plain r²SCAN's, whose self-interaction tends to spread a carrier. The trapped hole's energy is taken from its orbital, as calculated in the same structure without that carrier.", "At a charge of −1, it has 6 O at 1.98 Å, where Nb had 6 O at 2.00 Å. At a charge of 0, with one unpaired electron and 88% of the atoms' spin on two O, it has 6 O at 1.90 to 2.04 Å, where Nb had 6 O at 2.00 Å. At a charge of +1, it has 6 O at 1.86 to 2.05 Å, where Nb had 6 O at 2.00 Å, and lies 0.3 Å off the site, and two O have formed a bond of 1.56 Å.", "With self-interaction taken out, the study in r²SCAN traps a hole 1.66 eV from the valence-band top, at a charge of 0. Methods can differ by half an eV or more on such a carrier, even on one structure.", "In the study in r²SCAN, the last hole at a charge of +1 is bound hardly more deeply, if at all, than one that traps itself in the perfect crystal, which gains 0.80 eV with its self-interaction avoided. So it may belong or pass to the host, and that charge may not be stable. In such a compound of Nb, HSE06's gap may be too wide as well as too narrow, and the levels' depths err with it."]}, "run_times": {"this_property": ["Our DFT code, r²SCAN single point (18 atoms, 48 k-points): 11 s on 4 vCPUs (AMD EPYC).", "Our DFT code, HSE06 single point (18 atoms, 32 k-points): 29 s on 16 vCPUs (AMD EPYC).", "Our DFT code, r²SCAN single point with band energies (18 atoms, 75 k-points, bands at 4 k-points): 9 s on 4 vCPUs (AMD EPYC).", "Our DFT code, r²SCAN DFPT Γ-point phonons, permittivity and Born charges with their ground state (18 atoms, 48 k-points, further k-points of its own for the field's response): 33 s on 16 vCPUs (AMD EPYC).", "pydefect, finite-size charge corrections, 19 runs: 2 to 4 s each on 4 vCPUs, summing to 48 s.", "Its runs, timed or not, include those on the perfect crystal, and the semilocal search for the defect's structures."]}}